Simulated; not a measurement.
{"formula": "BaCaIn2I6", "space_group": "R3", "property": "electric field gradients and quadrupole couplings", "method": {"name": "r²SCAN+rVV10", "program": "dft", "known_error": "In our tests on 74 crystals, 83 quadrupole couplings of various elements lay typically 10% from the measured ones, and within 25% four times in five, though small ones can be far off."}, "notes": ["The gradients are for atoms at rest. Vzz is the tensor's principal value of largest size. A coupling is the size of eQVzz/h, for the isotope's tabulated quadrupole moment Q (Stone, IAEA, INDC(NDS)-0833, 2021). A site's number counts its element's sites in the structure's order.", "Spin–orbit coupling is left out, which can move the gradients at and beside In and I. In our tests it moved some heavy elements' by next to nothing, and Bi's in Bi₂Se₃ by over half.", "The remaining notes are on the crystal's structure and ground state.", "The gap of a halide in r²SCAN+rVV10 is typically 25 to 35% too narrow, by our tests.", "With spin–orbit coupling a gap in r²SCAN+rVV10 is usually too narrow, so it needn't be nearer the real one than the gap without."], "structure": {"cell": {"a": 8.62, "c": 21.469}, "sites": [["Ba", "3a", 0, 0, 0], ["Ca", "3a", 0, 0, 0.4934], ["In", "3a", 0, 0, 0.2883], ["In", "3a", 0, 0, 0.797], ["I", "9b", 0.0023, 0.3825, 0.234], ["I", "9b", 0.0536, 0.6751, 0.068]], "relaxed_in": "r²SCAN+rVV10", "starting_structure": "a calculated one from the Alexandria database"}, "values": {"sites": {"Ba": {"Vzz_1e21_V_per_m2": 3.53, "asymmetry": 0.0, "isotope": "137Ba", "quadrupole_coupling_size_MHz": 20.2, "highest_NQR_line_MHz": 10.1}, "Ca": {"Vzz_1e21_V_per_m2": 0.162, "asymmetry": 0.0, "isotope": "43Ca", "quadrupole_coupling_size_MHz": 0.16, "highest_NQR_line_MHz": 0.034}, "In1": {"Vzz_1e21_V_per_m2": 0.45, "asymmetry": 0.0, "isotope": "115In", "quadrupole_coupling_size_MHz": 8.35, "highest_NQR_line_MHz": 1.39}, "In2": {"Vzz_1e21_V_per_m2": 1.04, "asymmetry": 0.0, "isotope": "115In", "quadrupole_coupling_size_MHz": 19.4, "highest_NQR_line_MHz": 3.24}, "I1": {"Vzz_1e21_V_per_m2": -9.7, "asymmetry": 0.64, "Vzz_axis": "at 88° to its shortest bond (to Ca)", "isotope": "127I", "quadrupole_coupling_size_MHz": 161, "highest_NQR_line_MHz": 45.3}, "I2": {"Vzz_1e21_V_per_m2": -8.76, "asymmetry": 0.35, "Vzz_axis": "at 72° to its shortest bond (to Ca)", "isotope": "127I", "quadrupole_coupling_size_MHz": 146, "highest_NQR_line_MHz": 42.7}}}, "ground_state": {"method": "r²SCAN+rVV10", "program": "dft", "energy_above_hull_meV_per_atom": 87, "magnetic_order": "none"}, "notes_on_the_results": {"notes": ["By Löwdin's projections, I1's p orbital along the axis of Vzz holds 1.85 electrons, and the two across it 1.76 each on average; I2's p orbital along the axis of Vzz holds 1.84 electrons, and the two across it 1.76 each on average. These counts move charge from anions to cations, so they compare only between sites with like neighbours, and to about 0.03 electron. In our tests an imbalance of under 0.2 electron followed the gradient poorly."]}, "run_times": {"this_property": ["r²SCAN+rVV10 single point with electric field gradients (10 atoms, 98 k-points): 54 s on 4 vCPUs (Intel Xeon).", "r²SCAN+rVV10 single point (10 atoms, 98 k-points): 69 s on 4 vCPUs (Intel Xeon).", "Together these used 8.2 vCPU-minutes."]}}